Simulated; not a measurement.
{"material": "amorphous SiO₂/largely crystalline HfO₂ with an oxide layer of Ca", "family": "dipole layers between amorphous silica and largely crystalline hafnia", "design": {"dopant": "Ca", "codopant": null, "share": 50}, "added_cations_1e14_per_cm2": {"Ca": 7.26}, "method": "Learned potentials made this structure. NEP89 quenched the two films, and PET-MAD relaxed them, and then, with every mass set to 25 u, melted the middle of the stack at 5000 K, held it at 3200 K for 4.5 ps, cooled it to 1400 K in 9 ps and then to 100 K, and relaxed it. r²SCAN at 500 eV (PAW, Γ point, dipole correction) then relaxed it for up to 12 steps, towards 0.12 eV/Å. Atoms tagged 0 stayed where the potentials put them, and those tagged 2 moved as one body. The undoped stacks' and crystalline oxides' values were calculated beforehand in the DFT code, with the same PAW files. A threshold shift is the vacuum step of a blank, which is the same stack with a layer of HfO₂, less this stack's.", "check_against_measurements": "This method missed its check: for six elements, differences between mean shifts were 0.32 V off, where 0.25 was allowed and predicting no change gives 0.44. That supports a large change's direction, and not its size. The other quantities are unchecked. No measured shift was compared for Ca.", "limits": "There is no silicon channel, gate metal or fixed charge, and the layer was put at the interface by hand. The potentials have no explicit long-range electrostatics. PET-MAD's energies favour large dipoles more than r²SCAN's do, so it probably exaggerates differences between layers. The slab's free faces can set its gap. The melt's height is fixed by an assumed volume for each oxide, which the added thickness mostly repeats.", "note": "This is one small glass. Its step scatters from glass to glass by 0.6 to 1.2 V, depending on the layer, so only the mean of many is a prediction. A state's shares are as the DFT code divides it among the atoms, and another division would give other shares.", "zero_of_the_shifts": "The blank only adds HfO₂ to HfO₂, which should shift nothing, yet its vacuum step lies 0.26 ± 0.05 V from that of the stack with no layer, for an unknown cause. So the zero of these shifts is unsure by about that much, and those from the blank were mostly more negative than the measured ones.", "threshold_shift_of_all_cells_V": {"mean": -0.842, "standard_error": 0.079, "cells": 128, "mean_from_the_stack_with_no_layer": -0.578}, "r2SCAN": {"vacuum_step_hafnia_less_silica_eV": -0.942, "slab_gap_eV": 4.059, "highest_filled_state_shares": {"Si": 0.01, "O": 0.94, "Hf": 0.03, "Ca": 0.02}, "lowest_empty_state_shares": {"Si": 0.41, "O": 0.54, "Hf": 0.0, "Ca": 0.05}, "threshold_shift_V": -0.658, "largest_force_left_eV_per_angstrom": 0.507, "dopants": {"Ca": {"effective_coordination_number": 4.87, "oxygen_bond_angstrom": 2.349, "share_of_its_oxygens_on_Si": 0.53, "share_of_its_oxygens_on_Hf": 0.59}}, "Si_O_Si_bridges": 41, "oxygens_on_one_Si": 15, "O_O_bonds": 0}, "structure_from_the_learned_potentials": {"cell_angstrom": [10.5, 10.5, 29.0], "elements": "Si Si Si Si O Si O O O O O O O O Si O Si O O O O Si Si O Si O Si Si O Si O Si O O Si O O Si Si O Si O O O Si O Si O O O O O O O O Si O O O Si O O O O O O Si O O O Si O O O O Hf Hf Hf O O Hf O Hf O Hf O O Hf O O Hf Hf O O Hf Hf O O Hf Hf O O O O Hf O O Hf O Hf O O Hf O O O O O O O Hf O O O O Hf Hf O O O O O Hf Hf O O O O O O O O Hf Hf O Ca O O O Ca O Ca Ca Ca O O Ca O Ca Ca", "tags": "1011010101001010100110011001000000101001000111001101111100101101010111101222222221111221111221211111112211122121212122121112112122111222121222221111111111111111", "positions_angstrom": [[5.015, 8.496, 11.082], [0.029, 0.477, 6.411], [5.732, 6.69, 16.355], [1.443, 0.916, 10.151], [0.359, 4.674, 5.772], [10.092, 3.395, 10.856], [9.82, 3.483, 7.794], [9.575, 3.784, 12.308], [0.684, 6.24, 7.982], [6.606, 8.772, 11.359], [0.181, 1.954, 5.76], [3.672, 9.9, 8.064], [10.235, 7.081, 10.515], [10.15, 7.222, 5.783], [4.927, 3.465, 9.648], [7.643, 7.976, 5.861], [10.396, 5.949, 9.36], [6.54, 6.491, 7.659], [8.519, 3.264, 5.491], [4.959, 1.693, 9.592], [4.859, 9.96, 13.395], [5.299, 6.483, 8.671], [2.772, 0.63, 7.462], [5.503, 8.24, 16.827], [7.141, 10.12, 10.505], [7.267, 3.893, 7.714], [9.726, 9.904, 8.932], [4.927, 4.17, 12.638], [4.418, 3.445, 8.163], [9.18, 8.419, 6.288], [9.658, 9.838, 5.612], [4.358, 3.107, 6.592], [4.987, 6.878, 5.58], [2.139, 1.494, 8.69], [3.062, 6.716, 12.839], [1.559, 10.446, 6.62], [4.927, 0.401, 15.76], [0.732, 6.16, 6.352], [6.57, 6.749, 6.071], [6.354, 10.109, 9.019], [3.713, 6.039, 6.243], [9.44, 8.628, 7.907], [3.912, 6.239, 7.847], [5.584, 5.034, 9.612], [4.807, 0.089, 9.158], [4.357, 9.892, 10.571], [8.556, 4.02, 8.668], [9.779, 0.637, 7.856], [7.288, 9.504, 14.885], [0.559, 8.817, 12.506], [2.232, 6.563, 5.85], [0.269, 1.99, 10.557], [5.104, 7.609, 9.732], [6.867, 0.915, 11.366], [8.548, 3.289, 10.098], [0.295, 7.305, 12.087], [7.074, 5.351, 5.42], [8.817, 5.601, 8.992], [3.987, 5.423, 12.929], [9.993, 3.36, 6.183], [0.423, 4.591, 10.106], [3.959, 3.213, 16.603], [3.708, 4.437, 5.895], [0.682, 10.026, 9.667], [3.584, 1.677, 6.504], [6.508, 4.414, 12.516], [7.146, 3.866, 6.089], [4.396, 3.474, 11.187], [2.362, 0.772, 11.444], [8.683, 9.906, 10.139], [5.971, 10.369, 14.508], [5.812, 2.971, 5.859], [0.762, 0.27, 19.983], [0.712, 6.677, 23.527], [7.716, 6.677, 23.52], [4.216, 0.058, 22.049], [5.965, 2.723, 23.15], [7.715, 0.06, 22.051], [5.965, 4.193, 21.757], [9.467, 6.722, 21.564], [9.464, 2.722, 23.156], [2.639, 3.431, 18.917], [4.28, 9.716, 17.71], [0.348, 2.489, 18.648], [0.826, 9.45, 17.021], [5.966, 6.721, 21.564], [9.466, 4.194, 21.765], [4.121, 4.58, 18.038], [0.53, 5.462, 19.875], [4.375, 5.645, 19.902], [2.128, 6.642, 16.078], [7.716, 5.308, 22.046], [7.711, 3.87, 23.577], [1.677, 6.411, 12.058], [0.715, 5.31, 22.052], [5.387, 2.465, 15.546], [4.178, 0.689, 19.762], [3.958, 7.814, 12.045], [7.438, 4.202, 18.152], [2.288, 1.509, 19.371], [6.922, 3.49, 16.323], [6.026, 0.241, 17.964], [2.462, 1.474, 21.567], [2.464, 9.446, 21.766], [9.495, 1.064, 19.28], [2.43, 0.252, 17.789], [2.646, 8.355, 17.092], [0.713, 0.06, 22.052], [5.967, 1.47, 21.566], [5.906, 7.043, 19.547], [2.461, 6.724, 21.568], [8.041, 2.491, 18.924], [4.215, 5.309, 22.048], [6.6, 1.374, 14.171], [4.217, 6.675, 23.522], [7.702, 7.857, 18.97], [9.464, 9.445, 21.76], [4.216, 3.868, 23.575], [4.487, 8.445, 19.288], [5.966, 9.442, 21.76], [6.161, 1.477, 19.466], [7.74, 0.221, 19.995], [7.608, 5.436, 19.93], [0.714, 1.428, 23.527], [7.111, 6.5, 15.578], [9.376, 6.758, 19.391], [2.465, 2.722, 23.152], [9.599, 10.414, 17.655], [7.714, 9.119, 23.577], [0.712, 9.12, 23.578], [0.218, 8.019, 18.699], [2.438, 5.783, 17.956], [0.854, 4.407, 18.172], [2.464, 7.973, 23.154], [4.216, 9.117, 23.576], [0.715, 3.87, 23.58], [9.272, 5.232, 17.861], [7.715, 1.428, 23.526], [5.629, 3.332, 18.845], [4.214, 1.426, 23.521], [2.465, 4.195, 21.763], [9.464, 1.473, 21.57], [5.965, 7.971, 23.15], [9.464, 7.972, 23.15], [4.262, 5.987, 16.099], [2.336, 9.777, 13.501], [9.598, 6.768, 13.084], [0.238, 7.669, 15.954], [0.897, 4.98, 16.168], [4.545, 1.22, 12.029], [5.978, 5.821, 17.833], [8.129, 5.712, 11.753], [9.346, 5.854, 15.514], [2.352, 7.44, 19.47], [4.597, 3.016, 13.714], [2.667, 7.383, 14.238], [7.759, 2.443, 12.657], [0.824, 10.134, 15.191], [7.586, 9.31, 17.198], [9.578, 8.989, 14.239]]}, "structure_after_r2SCAN": {"cell_angstrom": [10.5, 10.5, 29.0], "elements": "Si Si Si Si O Si O O O O O O O O Si O Si O O O O Si Si O Si O Si Si O Si O Si O O Si O O Si Si O Si O O O Si O Si O O O O O O O O Si O O O Si O O O O O O Si O O O Si O O O O Hf Hf Hf O O Hf O Hf O Hf O O Hf O O Hf Hf O O Hf Hf O O Hf Hf O O O O Hf O O Hf O Hf O O Hf O O O O O O O Hf O O O O Hf Hf O O O O O Hf Hf O O O O O O O O Hf Hf O Ca O O O Ca O Ca Ca Ca O O Ca O Ca Ca", "tags": "1011010101001010100110011001000000101001000111001101111100101101010111101222222221111221111221211111112211122121212122121112112122111222121222221111111111111111", "positions_angstrom": [[5.038, 8.504, 11.246], [0.029, 0.477, 6.411], [5.447, 6.482, 15.938], [1.413, 0.922, 10.128], [0.359, 4.674, 5.772], [9.99, 3.35, 10.931], [9.82, 3.483, 7.794], [9.447, 3.608, 12.397], [0.684, 6.24, 7.982], [6.742, 8.672, 11.261], [0.181, 1.954, 5.76], [3.672, 9.9, 8.064], [10.29, 7.177, 10.341], [10.15, 7.222, 5.783], [4.911, 3.434, 9.647], [7.643, 7.976, 5.861], [10.398, 5.921, 9.348], [6.54, 6.491, 7.659], [8.519, 3.264, 5.491], [4.943, 1.656, 9.571], [4.965, 9.347, 12.824], [5.299, 6.483, 8.671], [2.772, 0.63, 7.462], [5.252, 8.023, 16.468], [7.161, 10.087, 10.476], [7.267, 3.893, 7.714], [9.726, 9.904, 8.932], [4.811, 4.105, 12.62], [4.418, 3.445, 8.163], [9.18, 8.419, 6.288], [9.658, 9.838, 5.612], [4.358, 3.107, 6.592], [4.987, 6.878, 5.58], [2.139, 1.494, 8.69], [2.941, 6.601, 12.682], [1.559, 10.446, 6.62], [4.383, -0.232, 15.114], [0.732, 6.16, 6.352], [6.57, 6.749, 6.071], [6.399, 10.119, 8.979], [3.713, 6.039, 6.243], [9.44, 8.628, 7.907], [3.912, 6.239, 7.847], [5.605, 4.999, 9.624], [4.84, 0.039, 9.13], [4.388, 9.831, 10.514], [8.556, 4.02, 8.668], [9.779, 0.637, 7.856], [7.064, 9.124, 14.7], [0.421, 8.728, 12.409], [2.232, 6.563, 5.85], [0.246, 1.992, 10.546], [5.257, 7.607, 9.753], [6.861, 0.866, 11.369], [8.493, 3.29, 10.092], [0.151, 7.234, 11.949], [7.074, 5.351, 5.42], [8.817, 5.601, 8.992], [3.726, 5.226, 12.986], [9.993, 3.36, 6.183], [0.312, 4.585, 10.192], [3.793, 2.934, 16.284], [3.708, 4.437, 5.895], [0.694, 10.02, 9.636], [3.584, 1.677, 6.504], [6.362, 4.483, 12.406], [7.146, 3.866, 6.089], [4.306, 3.418, 11.153], [2.335, 0.726, 11.422], [8.719, 9.943, 10.151], [5.75, 9.881, 14.168], [5.812, 2.971, 5.859], [0.438, 0.189, 19.535], [0.376, 6.61, 23.077], [7.379, 6.61, 23.07], [3.878, -0.009, 21.6], [5.628, 2.656, 22.7], [7.378, -0.007, 21.601], [5.628, 4.126, 21.308], [9.13, 6.655, 21.115], [9.127, 2.655, 22.707], [2.307, 3.326, 18.464], [3.909, 9.527, 17.152], [0.016, 2.379, 18.176], [0.491, 9.358, 16.705], [5.629, 6.654, 21.114], [9.129, 4.126, 21.316], [3.808, 4.458, 17.587], [0.194, 5.341, 19.44], [4.027, 5.602, 19.425], [1.787, 6.523, 15.68], [7.379, 5.241, 21.597], [7.374, 3.803, 23.128], [1.476, 6.27, 12.068], [0.378, 5.243, 21.603], [5.288, 2.036, 15.508], [3.874, 0.634, 19.349], [3.866, 7.459, 11.7], [7.184, 4.115, 17.762], [1.978, 1.415, 18.929], [6.824, 3.177, 15.978], [5.554, 0.544, 17.198], [2.125, 1.407, 21.118], [2.127, 9.379, 21.316], [9.17, 1.017, 18.889], [2.13, 0.14, 17.356], [2.334, 8.228, 16.735], [0.376, -0.007, 21.603], [5.63, 1.403, 21.117], [5.599, 6.946, 19.087], [2.124, 6.657, 21.119], [7.725, 2.456, 18.656], [3.878, 5.242, 21.599], [6.291, 0.925, 13.995], [3.88, 6.608, 23.073], [7.405, 7.763, 18.569], [9.127, 9.378, 21.311], [3.879, 3.801, 23.126], [4.247, 8.42, 18.82], [5.629, 9.375, 21.31], [5.793, 1.441, 19.022], [7.332, 0.102, 19.455], [7.306, 5.365, 19.503], [0.377, 1.361, 23.078], [6.739, 6.177, 15.08], [9.082, 6.659, 18.963], [2.128, 2.655, 22.703], [9.254, 10.339, 17.282], [7.376, 9.052, 23.128], [0.375, 9.053, 23.128], [-0.068, 7.928, 18.32], [2.088, 5.661, 17.529], [0.521, 4.297, 17.722], [2.127, 7.906, 22.704], [3.879, 9.05, 23.127], [0.378, 3.803, 23.13], [8.972, 5.152, 17.417], [7.378, 1.36, 23.077], [5.339, 3.299, 18.473], [3.877, 1.359, 23.072], [2.128, 4.128, 21.314], [9.127, 1.406, 21.121], [5.628, 7.904, 22.7], [9.127, 7.904, 22.701], [3.944, 5.801, 15.79], [2.089, 9.751, 13.389], [9.326, 6.707, 12.766], [-0.03, 7.565, 15.569], [0.58, 4.858, 15.718], [4.518, 1.138, 11.95], [5.724, 5.657, 17.417], [7.67, 5.902, 11.357], [9.035, 5.706, 14.979], [2.113, 7.311, 19.032], [4.706, 2.844, 13.622], [2.62, 7.432, 14.025], [7.518, 2.482, 12.793], [0.464, 10.105, 14.922], [7.243, 9.349, 17.015], [9.285, 8.924, 13.938]]}, "run_times": ["melt and quench of 2 cells with the learned potential PET-MAD, 64 runs (160 atoms): 2,224 to 5,007 s each on 4 vCPUs (AMD EPYC, Intel Xeon).", "r²SCAN relaxation, 128 runs (160 atoms): 94 to 841 s each on 16 vCPUs (AMD EPYC, Intel Xeon).", "HSE06 single point, 4 runs (160 atoms): 440 to 697 s each on 16 vCPUs (AMD EPYC, Intel Xeon)."]}